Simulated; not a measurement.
{"formula": "Zr6MnAu2", "space_group": "P-62m", "property": "magnetic ordering temperature, exchange couplings and magnons", "method": {"name": "r²SCAN linear response, with a classical Monte Carlo", "program": "The DFT code and UppASD 6.0.2"}, "notes": ["The spins are turned slightly, with all the electrons free to relax, and the energy is mapped on E = −Σ J e·e over pairs of unit vectors, so a positive J favours parallel spins.", "The Curie–Weiss temperature is much rougher than an ordering temperature, and can have the wrong sign where couplings compete.", "A coupling's neighbours are the number of such pairs that an atom of its first site has, on average.", "An element's sites are numbered as they come in the structure.", "The values leave out spin–orbit coupling.", "The remaining notes are on the crystal's structure and ground state.", "r²SCAN can give a metal moments that are too large, or that the real one lacks, and can choose the wrong order."], "caution": "Some of these results are doubtful; see the notes after them.", "values": {"curie_temperature_K": 256, "mean_field_temperature_K": 330, "curie_weiss_temperature_K": 330, "model_keeps_the_order": true, "magnon_bandwidth_meV": 132, "mean_spins_by_hirshfeld_partitioning_μB": {"Mn": 1.95}, "chief_couplings": [{"pair": "Mn–Mn", "distance_Å": 3.47, "neighbours": 2, "J_meV": 16.8}, {"pair": "Mn–Mn", "distance_Å": 6.95, "neighbours": 2, "J_meV": 12.4}, {"pair": "Mn–Mn", "distance_Å": 7.83, "neighbours": 6, "J_meV": 1.0}, {"pair": "Mn–Mn", "distance_Å": 8.57, "neighbours": 12, "J_meV": 1.2}, {"pair": "Mn–Mn", "distance_Å": 10.42, "neighbours": 2, "J_meV": -2.0}, {"pair": "Mn–Mn", "distance_Å": 10.47, "neighbours": 12, "J_meV": 0.7}, {"pair": "Mn–Mn", "distance_Å": 17.37, "neighbours": 2, "J_meV": 1.5}]}, "structure": {"cell": {"a": 7.83, "c": 3.475}, "sites": [["Zr", "3f", 0.4, 0, 0], ["Zr", "3g", 0.7543, 0, 0.5], ["Mn", "1a", 0, 0, 0], ["Au", "2d", "1/3", "2/3", 0.5]], "relaxed_in": "r²SCAN", "starting_structure": "a calculated one from the Alexandria database"}, "ground_state": {"method": "r²SCAN", "program": "dft", "energy_above_hull_meV_per_atom": 92, "magnetic_order": "ferrimagnetic", "kind_of_order_is_decided_in_this_method": false}, "notes_on_the_results": {"notes": ["In this calculation it is a metal. The moments on Zr1 (0.20 μB) and Zr2 (0.34 μB) count as induced, and not as spins. Induced moments are by Hirshfeld's partitioning. The spins of Mn are given the atoms' own moments, by Hirshfeld's partitioning, since the DFT code's figure for the moment that turns with each is much smaller, or of the other sign. The magnons depend on that choice, and are rough.", "All of one atom's couplings add up to: Mn +85.4 meV. The model fades them out between 12 and 24 Å, and each sum is of the faded ones, though the chief couplings are given whole.", "In the model this order is stable against every small turn, so no spiral, canting or other order lies lower.", "The magnons are from linear spin-wave theory without anisotropy, and the stiffness D of ħω = Dq² is 4720 meV Å², the geometric mean of three principal values that run from 3900 to 6800. That is an exchange stiffness A of 3.1 pJ/m. The stiffness is for the crystal's own net moment, which is 0.16 times the sum of the model's spins. With the two so far apart, neither stiffness is given as a value. The higher magnons would be broadened by the electrons' spin flips.", "The response is on a k-mesh of 686 points, with a smearing of 0.1 eV.", "A metal's distant couplings converge slowly. In our test on 142 metals of up to 16 atoms, by the force theorem, a k-mesh 1.5 times as fine, with the couplings faded out by 36 Å, changed the mean-field temperature by a median 1%. It changed those stiffnesses and magnon speeds that we would give as values by a median 3%, and one in ten by over 14%, and it reversed the order's stability against small turns in 9 of the metals.", "The remaining notes are on the crystal's structure and ground state.", "The magnetic order is undecided, since the lowest states are too close to rank with confidence."]}, "run_times": {"this_property": ["r²SCAN single point (9 atoms, 128 k-points, spin-polarised, light settings): 19 s on 4 vCPUs (AMD EPYC).", "r²SCAN single point with exchange couplings (9 atoms, 686 k-points, spin-polarised): 10 min on 16 vCPUs (Intel Xeon).", "UppASD, classical Heisenberg Monte Carlo temperature scan with the model's ground state and spin waves (1 spin and 162 couplings per cell, supercells of some thousands of spins): 4.3 min on 2 vCPUs (AMD EPYC).", "Together these used 2.9 vCPU-hours."]}}